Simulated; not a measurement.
{"formula": "AgAu4Bi", "space_group": "P6/mmm", "property": "orbital make-up of the electronic states", "method": {"name": "r²SCAN, with Löwdin's projections of the states", "program": "our DFT code", "known_error": "In our tests on 61 crystals, our DFT code and VASP agreed within 0.05 eV on a centre and 1 point on a share nine times in ten, but another choice of orbitals often changes a share by 10 to 60% of itself, and typically moves a centre by 0.1 eV, or by 0.3 for an early metal's d and 0.7 for a metal's p."}, "notes": ["Our DFT code projects the states on free atoms' orbitals, made orthogonal by Löwdin's method, and our own script averages over energy, so counts and shares are approximate.", "A shell's centre is the mean energy of the middle 80% of its filled states, over all its element's atoms, and its marks are the means around their 10% and 90% points. Its count includes its share of the bonds, so a formally empty shell has one too.", "Energies are from the Fermi level, and states are counted down to −12 eV, or −17 for Bi 6s and Bi 6p. A shell may have gaps between its marks, so its centre is a mean and needn't be a level. Weight in a distant band can pull a mark far out, and the centre too.", "Densities of states are of both spins, and are converged to about 5%, except beside narrow peaks and in dips. Those at the Fermi level are averaged over about 0.1 eV, so beside a steep edge they take in its tail.", "These states are calculated without spin–orbit coupling, which would split Au 5d and Bi 6p."], "caution": "Some of these results are doubtful; see the notes after them.", "structure": {"cell": {"a": 4.801, "c": 5.947}, "sites": [["Ag", "1a", 0, 0, 0], ["Au", "4h", "1/3", "2/3", 0.2374], ["Bi", "1b", 0, 0, 0.5]], "relaxed_in": "r²SCAN", "starting_structure": "a calculated one from the Alexandria database"}, "values": {"filled_shells": {"Ag 4d": {"electrons_per_atom": 9.9, "centre_eV": -4.63, "lower_mark_eV": -6.0, "upper_mark_eV": -3.3}, "Au 5d": {"electrons_per_atom": 9.8, "centre_eV": -4.27, "lower_mark_eV": -5.9, "upper_mark_eV": -2.5}, "Bi 6s": {"electrons_per_atom": 2.0, "centre_eV": -11.05, "lower_mark_eV": -12.2, "upper_mark_eV": -3.5}, "Bi 6p": {"electrons_per_atom": 3.3, "centre_eV": -3.9, "lower_mark_eV": -7.0, "upper_mark_eV": -0.6}}, "states_at_the_fermi_level_per_eV_per_atom": 0.33, "mean_states_per_eV_per_atom_in_ranges_from_the_fermi_level": {"−1.5 to 0 eV": 0.33, "−0.3 to 0 eV": 0.33, "0 to 0.3 eV": 0.34, "0 to 1.5 eV": 0.31}, "shares_at_the_fermi_level_percent": {"Bi 6p": 27, "Au 5d": 16, "Ag 4d": 2, "Bi 6s": 2, "the rest": 53}, "states_at_the_fermi_level_per_eV_per_atom_of_its_element": {"Ag 4d": 0.046, "Au 5d": 0.078, "Bi 6s": 0.036, "Bi 6p": 0.53}}, "ground_state": {"method": "r²SCAN", "program": "our DFT code", "energy_above_hull_meV_per_atom": 109, "magnetic_order": "none"}, "notes_on_the_results": {"notes": ["Within 1.5 eV of the Fermi level the density of states, per eV and atom and averaged over about 0.1 eV, is highest (0.39) at +1.30 eV. Within 1.5 eV of the Fermi level it is lowest (0.24) at +0.50 eV.", "The rest of the states lies in shells that aren't named, such as most elements' outer s, or in no orbital, as between the atoms. At the Fermi level it is so large that the named shells are a poor description. Most metals' empty p shells aren't projected on, so their neighbours' counts and shares take in part of that weight."]}, "run_times": {"this_property": ["Our DFT code, r²SCAN single point with density of states (6 atoms, 486 k-points, 2,816-point k-mesh for the density of states): 40 s on 4 vCPUs (AMD EPYC)."]}}